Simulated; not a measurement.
{"formula": "Li2Cu2HfS4", "space_group": "C2/m", "property": "electric field gradients and quadrupole couplings", "method": {"name": "r²SCAN", "program": "dft", "known_error": "In our tests on 74 crystals, 83 quadrupole couplings of various elements lay typically 10% from the measured ones, and within 25% four times in five, though small ones can be far off."}, "notes": ["The gradients are for atoms at rest. Vzz is the tensor's principal value of largest size. A coupling is the size of eQVzz/h, for the isotope's tabulated quadrupole moment Q (Stone, IAEA, INDC(NDS)-0833, 2021). A site's number counts its element's sites in the structure's order.", "Spin–orbit coupling is left out, which can move the gradients at and beside Hf. In our tests it moved some heavy elements' by next to nothing, and Bi's in Bi₂Se₃ by over half.", "The remaining notes are on the crystal's structure and ground state.", "r²SCAN puts Cu's and Ag's filled d levels too high, so such a compound's gap is typically 0.6 to 1.1 eV too narrow, and can close."], "caution": "Some of these results are doubtful; see the notes after them.", "structure": {"cell": {"a": 13.732, "b": 3.645, "c": 7.035, "beta": 120.04}, "sites": [["Li", "4i", 0.1564, 0, 0.5322], ["Cu", "4i", 0.3224, 0, 0.0253], ["Hf", "2a", 0, 0, 0], ["S", "4i", 0.2182, 0, 0.2163], ["S", "4i", 0.4903, 0, 0.7364]], "relaxed_in": "r²SCAN", "starting_structure": "a calculated one, made by putting other elements into a structure from the Materials Project or the Crystallography Open Database and relaxing it with the learned potential PET-OMat"}, "values": {"sites": {"Li": {"Vzz_1e21_V_per_m2": 0.119, "asymmetry": 0.12, "isotope": "7Li", "quadrupole_coupling_size_MHz": 0.115, "highest_NQR_line_MHz": 0.058}, "Cu": {"Vzz_1e21_V_per_m2": 0.86, "asymmetry": 0.99, "isotope": "63Cu", "quadrupole_coupling_size_MHz": 4.56, "highest_NQR_line_MHz": 2.62}, "Hf": {"Vzz_1e21_V_per_m2": 8.28, "asymmetry": 0.56, "isotope": "177Hf", "quadrupole_coupling_size_MHz": 675, "highest_NQR_line_MHz": 140}, "S1": {"Vzz_1e21_V_per_m2": 4.21, "asymmetry": 0.24, "isotope": "33S", "quadrupole_coupling_size_MHz": 7.06, "highest_NQR_line_MHz": 3.56}, "S2": {"Vzz_1e21_V_per_m2": -2.75, "asymmetry": 0.79, "isotope": "33S", "quadrupole_coupling_size_MHz": 4.61, "highest_NQR_line_MHz": 2.54}}}, "ground_state": {"method": "r²SCAN", "program": "dft", "energy_above_hull_meV_per_atom": 33, "magnetic_order": "none"}, "notes_on_the_results": {"notes": ["By Löwdin's projections, Cu's d orbitals hold 9.78 electrons, and dxy + dx²−y² − (dxz + dyz)/2 − dz² is +0.01, with z along the axis of Vzz. These counts move charge from anions to cations, so they compare only between sites with like neighbours, and to about 0.03 electron. A positive imbalance makes Vzz more positive, but uneven p orbitals, which aren't counted, often outweigh it.", "Where the asymmetry is near 1, Vzz's sign and axis say little."]}, "run_times": {"this_property": ["r²SCAN single point with electric field gradients (9 atoms, 240 k-points): 22 s on 4 vCPUs (Intel Xeon).", "r²SCAN single point (9 atoms, 240 k-points): 29 s on 4 vCPUs (Intel Xeon).", "Together these used 3.4 vCPU-minutes."]}}